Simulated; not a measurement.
{"material": "amorphous SiO₂/largely crystalline HfO₂ with an oxide layer of 75% Li and 25% Dy", "family": "dipole layers between amorphous silica and largely crystalline hafnia", "design": {"dopant": "Li", "codopant": "Dy", "share": 25}, "added_cations_1e14_per_cm2": {"Dy": 1.81, "Li": 5.44}, "method": "Learned potentials made this structure. NEP89 quenched the two films, and PET-MAD relaxed them, and then, with every mass set to 25 u, melted the middle of the stack at 5000 K, held it at 3200 K for 4.5 ps, cooled it to 1400 K in 9 ps and then to 100 K, and relaxed it. r²SCAN in our DFT code at 500 eV (PAW, Γ point, dipole correction) then relaxed it for up to 12 steps, towards 0.12 eV/Å. Atoms tagged 0 stayed where the potentials put them, and those tagged 2 moved as one body. The undoped stacks' and crystalline oxides' values were calculated beforehand in our DFT code, with the same PAW files. A threshold shift is the vacuum step of a blank, which is the same stack with a layer of HfO₂, less this stack's. The learned potential is poor for open 4f shells, so it melted Y in place of Dy, and only the DFT relaxation tells the two apart. There Dy is trivalent, with its 4f electrons held in the core, so their levels are left out of the gap.", "check_against_measurements": "This method missed its check: for six elements, differences between mean shifts were 0.32 V off, where 0.25 was allowed and predicting no change gives 0.44. That supports a large change's direction, and not its size. The other quantities are unchecked. Measured with Dy alone, in other stacks: about −0.25 V from a 1 nm cap, of which an unknown share reached the interface (Van Elshocht et al., Journal of Vacuum Science and Technology B 27, 209, 2009). No measured shift was compared for Li.", "limits": "There is no silicon channel, gate metal or fixed charge, and the layer was put at the interface by hand. The potentials have no explicit long-range electrostatics. PET-MAD's energies favour large dipoles more than r²SCAN's do, so it probably exaggerates differences between layers. The slab's free faces can set its gap. The melt's height is fixed by an assumed volume for each oxide, which the added thickness mostly repeats.", "note": "This is one small glass. Its step scatters from glass to glass by 0.6 to 1.2 V, depending on the layer, so only the mean of many is a prediction. A state's shares are as our DFT code divides it among the atoms, and another division would give other shares.", "caution": "Some of these results are doubtful; see the notes after them.", "zero_of_the_shifts": "The blank only adds HfO₂ to HfO₂, which should shift nothing, yet its vacuum step lies 0.26 ± 0.05 V from that of the stack with no layer, for an unknown cause. So the zero of these shifts is unsure by about that much, and those from the blank were mostly more negative than the measured ones.", "threshold_shift_of_all_cells_V": {"mean": -0.707, "standard_error": 0.075, "cells": 128, "mean_from_the_stack_with_no_layer": -0.443}, "r2SCAN": {"vacuum_step_hafnia_less_silica_eV": -0.693, "slab_gap_eV": 4.305, "highest_filled_state_shares": {"O": 0.93, "Si": 0.04, "Hf": 0.0, "Dy": 0.0, "Li": 0.02}, "lowest_empty_state_shares": {"O": 0.48, "Si": 0.02, "Hf": 0.3, "Dy": 0.19, "Li": 0.01}, "threshold_shift_V": -0.891, "largest_force_left_eV_per_angstrom": 0.11, "dopants": {"Dy": {"effective_coordination_number": 5.1, "oxygen_bond_angstrom": 2.263, "share_of_its_oxygens_on_Si": 0.64, "share_of_its_oxygens_on_Hf": 0.64}, "Li": {"effective_coordination_number": 3.0, "oxygen_bond_angstrom": 1.952, "share_of_its_oxygens_on_Si": 0.6, "share_of_its_oxygens_on_Hf": 0.67}}, "Si_O_Si_bridges": 40, "oxygens_on_one_Si": 16, "O_O_bonds": 0}, "structure_from_the_learned_potentials": {"cell_angstrom": [10.5, 10.5, 28.0], "elements": "O O Si O O O O Si O O O Si O O O Si O Si Si O O O O O O O Si O Si Si O O O Si O O Si O Si O Si O O O O Si O O Si O Si O O O O Si O O Si O O Si Si O O Si Si O Si Si O O O Hf O Hf O Hf Hf Hf Hf Hf O O O O O Hf O O O O O O O Hf O Hf O Hf O Hf O O Hf O Hf O Hf O O O Hf O O O O Hf O O O O O Hf O Hf Hf O O O Hf O Hf O O O O Hf O Hf O O O O Dy Li Li O O O Li O Li Dy O Li Li O", "tags": "01110110011110011111010011011001010100000110011000001100011110110000110111122212122222121112121122212221112212111122212212121121121111112222212111111111111111", "positions_angstrom": [[8.967, 6.445, 8.288], [8.656, 0.402, 14.77], [1.307, 2.022, 14.675], [5.1, 6.888, 9.744], [9.405, 0.626, 8.174], [8.559, 6.152, 12.544], [9.233, 4.848, 10.36], [9.169, 3.607, 6.419], [5.308, 5.463, 5.46], [5.288, 5.062, 11.544], [8.743, 8.82, 12.325], [7.95, 7.513, 11.923], [3.835, 7.516, 11.863], [7.286, 8.563, 8.052], [1.901, 3.538, 7.701], [10.005, 10.366, 15.519], [0.255, 9.263, 14.635], [2.004, 4.276, 9.154], [8.839, 0.095, 9.647], [2.902, 9.431, 9.827], [4.008, 9.13, 7.541], [7.558, 3.742, 11.866], [6.119, 5.39, 7.893], [0.86, 5.498, 8.961], [4.879, 10.07, 11.366], [3.938, 5.179, 14.421], [3.455, 10.267, 8.536], [5.519, 3.414, 13.475], [3.453, 9.162, 11.348], [6.698, 5.622, 6.341], [3.082, 10.198, 5.379], [9.839, 0.76, 10.711], [2.336, 0.606, 7.712], [7.206, 10.355, 15.326], [7.866, 4.524, 5.994], [0.87, 1.452, 13.262], [9.377, 0.523, 6.547], [7.292, 7.122, 5.985], [1.704, 3.716, 6.098], [3.676, 7.601, 5.245], [1.979, 0.696, 6.118], [7.077, 8.757, 15.125], [6.296, 7.494, 12.272], [3.804, 6.419, 7.425], [4.608, 0.813, 9.059], [5.976, 3.589, 11.939], [7.198, 0.355, 9.964], [8.884, 2.026, 6.095], [8.414, 7.812, 8.962], [9.402, 3.874, 8.004], [4.685, 5.792, 8.616], [0.396, 0.261, 5.97], [1.539, 3.215, 10.237], [0.836, 3.479, 15.241], [2.661, 4.949, 5.535], [9.754, 5.168, 8.909], [0.123, 4.007, 5.737], [10.079, 4.051, 12.745], [5.466, 4.539, 14.703], [3.591, 4.769, 9.298], [7.759, 7.27, 10.327], [7.172, 8.71, 6.418], [8.9, 4.673, 11.927], [5.573, 2.232, 11.085], [8.358, 9.813, 6.049], [4.127, 9.036, 5.924], [3.829, 6.07, 5.842], [2.122, 2.226, 5.542], [5.212, 6.676, 11.342], [5.621, 0.746, 10.38], [5.762, 9.239, 5.752], [9.349, 9.027, 9.472], [9.076, 6.781, 16.26], [3.726, 8.264, 16.779], [2.156, 4.192, 17.301], [3.865, 9.407, 21.22], [0.363, 5.526, 22.7], [2.112, 1.571, 22.323], [2.89, 6.848, 14.081], [7.36, 4.163, 21.23], [5.404, 6.208, 18.735], [2.113, 6.823, 22.328], [9.103, 5.573, 20.748], [7.365, 7.971, 22.755], [9.101, 0.323, 20.737], [0.363, 7.969, 22.751], [3.834, 9.669, 19.14], [0.362, 4.16, 21.225], [7.12, 0.43, 16.872], [9.145, 4.197, 17.024], [9.248, 1.824, 18.041], [5.616, 8.293, 20.939], [2.92, 1.986, 14.993], [2.112, 5.572, 20.745], [0.322, 4.314, 19.082], [7.048, 7.023, 16.202], [7.36, 2.718, 22.753], [7.362, 9.409, 21.22], [9.109, 3.047, 20.936], [9.129, 5.647, 18.405], [9.112, 8.293, 20.936], [0.362, 9.408, 21.222], [7.357, 0.276, 22.694], [3.572, 7.1, 18.561], [4.67, 1.513, 15.766], [0.428, 6.714, 18.055], [9.108, 1.572, 22.322], [5.611, 3.046, 20.939], [2.072, 10.418, 18.521], [5.614, 5.575, 20.746], [4.089, 10.357, 16.734], [3.977, 4.604, 19.139], [0.418, 3.079, 17.347], [1.824, 1.771, 18.114], [3.864, 0.273, 22.693], [2.114, 3.044, 20.934], [0.363, 2.716, 22.746], [9.059, 10.472, 18.57], [5.61, 0.324, 20.735], [3.863, 7.968, 22.75], [2.435, 6.747, 16.137], [2.113, 8.293, 20.936], [2.237, 9.376, 12.344], [5.614, 6.822, 22.333], [5.404, 5.871, 16.839], [2.136, 5.642, 18.61], [5.61, 1.569, 22.323], [7.44, 6.755, 18.284], [1.826, 9.057, 17.032], [0.354, 0.276, 22.693], [5.58, 10.344, 18.377], [5.196, 1.812, 17.869], [0.445, 7.625, 16.102], [5.938, 0.525, 14.56], [4.106, 8.215, 14.77], [0.319, 9.715, 19.159], [7.359, 5.526, 22.71], [9.111, 6.824, 22.332], [3.859, 2.716, 22.752], [3.863, 4.16, 21.227], [2.11, 0.321, 20.74], [0.923, 6.71, 14.262], [3.862, 5.526, 22.702], [7.348, 9.676, 19.15], [7.286, 2.954, 17.488], [10.401, 4.973, 14.261], [5.647, 8.825, 13.71], [5.587, 3.396, 15.906], [0.475, 1.137, 15.858], [5.652, 8.39, 17.493], [3.496, 2.994, 18.259], [6.656, 5.628, 14.716], [2.573, 4.335, 15.558], [0.121, 9.991, 12.43], [7.365, 4.31, 19.085], [0.717, 2.902, 11.896], [0.493, 1.862, 9.423], [9.612, 9.52, 16.843]]}, "structure_after_r2SCAN": {"cell_angstrom": [10.5, 10.5, 28.0], "elements": "O O Si O O O O Si O O O Si O O O Si O Si Si O O O O O O O Si O Si Si O O O Si O O Si O Si O Si O O O O Si O O Si O Si O O O O Si O O Si O O Si Si O O Si Si O Si Si O O O Hf O Hf O Hf Hf Hf Hf Hf O O O O O Hf O O O O O O O Hf O Hf O Hf O Hf O O Hf O Hf O Hf O O O Hf O O O O Hf O O O O O Hf O Hf Hf O O O Hf O Hf O O O O Hf O Hf O O O O Dy Li Li O O O Li O Li Dy O Li Li O", "tags": "01110110011110011111010011011001010100000110011000001100011110110000110111122212122222121112121122212221112212111122212212121121121111112222212111111111111111", "positions_angstrom": [[8.967, 6.445, 8.288], [8.58, 0.502, 14.75], [1.246, 2.088, 14.683], [5.083, 6.912, 9.727], [9.405, 0.626, 8.174], [8.52, 6.154, 12.533], [9.223, 4.855, 10.356], [9.169, 3.607, 6.419], [5.308, 5.463, 5.46], [5.313, 5.102, 11.513], [8.755, 8.822, 12.318], [7.936, 7.53, 11.922], [3.828, 7.55, 11.849], [7.286, 8.563, 8.052], [1.901, 3.538, 7.701], [9.92, 10.457, 15.505], [0.18, 9.355, 14.625], [2.001, 4.276, 9.153], [8.832, 0.097, 9.646], [2.895, 9.444, 9.828], [4.008, 9.13, 7.541], [7.549, 3.732, 11.866], [6.119, 5.39, 7.893], [0.86, 5.498, 8.961], [4.862, 10.1, 11.369], [3.877, 5.236, 14.409], [3.455, 10.267, 8.536], [5.477, 3.489, 13.458], [3.448, 9.181, 11.347], [6.698, 5.622, 6.341], [3.082, 10.198, 5.379], [9.84, 0.767, 10.701], [2.336, 0.606, 7.712], [7.122, 10.462, 15.293], [7.866, 4.524, 5.994], [0.842, 1.49, 13.268], [9.377, 0.523, 6.547], [7.292, 7.122, 5.985], [1.704, 3.716, 6.098], [3.676, 7.601, 5.245], [1.979, 0.696, 6.118], [7.004, 8.862, 15.097], [6.285, 7.544, 12.252], [3.804, 6.419, 7.425], [4.608, 0.813, 9.059], [5.964, 3.618, 11.929], [7.192, 0.363, 9.973], [8.884, 2.026, 6.095], [8.414, 7.812, 8.962], [9.402, 3.874, 8.004], [4.685, 5.792, 8.616], [0.396, 0.261, 5.97], [1.524, 3.22, 10.234], [0.758, 3.548, 15.226], [2.661, 4.949, 5.535], [9.754, 5.168, 8.909], [0.123, 4.007, 5.737], [10.063, 4.069, 12.736], [5.414, 4.622, 14.678], [3.589, 4.767, 9.294], [7.752, 7.281, 10.323], [7.172, 8.71, 6.418], [8.875, 4.679, 11.921], [5.559, 2.256, 11.08], [8.358, 9.813, 6.049], [4.127, 9.036, 5.924], [3.829, 6.07, 5.842], [2.122, 2.226, 5.542], [5.206, 6.715, 11.329], [5.612, 0.764, 10.384], [5.762, 9.239, 5.752], [9.348, 9.029, 9.466], [9.0, 6.9, 16.242], [3.665, 8.373, 16.784], [2.07, 4.301, 17.287], [3.789, 9.522, 21.212], [0.288, 5.64, 22.692], [2.036, 1.685, 22.315], [2.84, 6.916, 14.115], [7.285, 4.278, 21.222], [5.334, 6.291, 18.722], [2.038, 6.937, 22.32], [9.027, 5.688, 20.74], [7.289, 8.085, 22.747], [9.025, 0.437, 20.729], [0.287, 8.083, 22.742], [3.758, 9.777, 19.127], [0.287, 4.274, 21.217], [7.013, 0.553, 16.826], [9.059, 4.313, 17.004], [9.162, 1.928, 18.018], [5.54, 8.407, 20.931], [2.858, 2.09, 15.007], [2.036, 5.687, 20.736], [0.237, 4.416, 19.067], [6.969, 7.138, 16.187], [7.285, 2.832, 22.744], [7.287, 9.523, 21.212], [9.034, 3.161, 20.928], [9.055, 5.751, 18.393], [9.036, 8.407, 20.928], [0.286, 9.522, 21.213], [7.282, 0.39, 22.686], [3.509, 7.202, 18.566], [4.618, 1.605, 15.755], [0.351, 6.812, 18.046], [9.033, 1.687, 22.314], [5.535, 3.161, 20.93], [1.994, 10.522, 18.51], [5.538, 5.689, 20.738], [4.017, 10.468, 16.721], [3.896, 4.7, 19.126], [0.334, 3.185, 17.338], [1.719, 1.872, 18.114], [3.788, 0.388, 22.685], [2.039, 3.158, 20.925], [0.287, 2.831, 22.737], [9.0, 10.586, 18.566], [5.534, 0.438, 20.726], [3.788, 8.082, 22.742], [2.383, 6.846, 16.152], [2.037, 8.408, 20.928], [2.231, 9.408, 12.343], [5.539, 6.936, 22.325], [5.306, 6.005, 16.822], [2.07, 5.751, 18.596], [5.535, 1.683, 22.315], [7.358, 6.845, 18.259], [1.754, 9.159, 17.021], [0.279, 0.39, 22.685], [5.506, 10.463, 18.367], [5.118, 1.924, 17.86], [0.37, 7.721, 16.097], [5.853, 0.617, 14.513], [4.066, 8.278, 14.78], [0.247, 9.82, 19.152], [7.284, 5.641, 22.702], [9.036, 6.938, 22.324], [3.784, 2.83, 22.744], [3.787, 4.274, 21.219], [2.034, 0.435, 20.732], [0.867, 6.779, 14.275], [3.787, 5.64, 22.694], [7.28, 9.823, 19.138], [7.218, 3.056, 17.465], [10.348, 5.044, 14.248], [5.582, 8.896, 13.707], [5.549, 3.494, 15.888], [0.405, 1.212, 15.857], [5.593, 8.516, 17.475], [3.414, 3.098, 18.233], [6.582, 5.733, 14.697], [2.52, 4.371, 15.543], [0.12, 10.031, 12.432], [7.282, 4.412, 19.072], [0.699, 2.918, 11.903], [0.473, 1.853, 9.459], [9.522, 9.624, 16.834]]}, "notes_on_the_results": {"known_limit": "Where our DFT code holds a lanthanide's 4f shell in the core, it uses pslibrary's PAW files with an added f projector. That projector was set by agreement with VASP, so a repeat in VASP isn't wholly independent. "}, "run_times": ["melt and quench of 2 cells with the learned potential PET-MAD, 64 runs (158 atoms): 2,567 to 4,824 s each on 4 vCPUs (AMD EPYC, Intel Xeon).", "r²SCAN relaxation in our DFT code, 128 runs (158 atoms): 110 to 700 s each on 16 vCPUs (AMD EPYC, Intel Xeon).", "HSE06 single point in our DFT code, 4 runs (158 atoms): 462 to 659 s each on 16 vCPUs (AMD EPYC)."]}